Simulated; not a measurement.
{"formula": "Ga8As7P", "space_group": "F-43m", "property": "spin–orbit splittings at the band edges", "method": {"name": "r²SCAN with spin–orbit coupling", "program": "dft", "known_error": "In our tests on 11 semiconductors with no atom heavier than tellurium, r²SCAN's split-off energies were typically 5% under the measured ones (in Carrier and Wei, arXiv:cond-mat/0403409), while its gaps are usually too narrow, and its spin splittings have had only one test against measurement (Sakano et al., arXiv:1205.3005)."}, "notes": ["The bands, and so the gap, were made self-consistent with spin–orbit coupling, with no atom moved.", "The remaining notes are on the crystal's structure and ground state.", "The gap in r²SCAN is typically 20 to 30% too narrow, by our tests."], "values": {"r²SCAN_gap_without_the_coupling_eV": 1.1, "r²SCAN_gap_with_the_coupling_eV": 1.01, "valence_top_at": "Γ", "conduction_bottom_at": "Γ", "valence_split_off_energy_eV": 0.3, "valence_spin_splitting_meV": 0, "conduction_spin_splitting_meV": 0, "conduction_spin_splitting_coefficient_α_eV_Å": "under 0.05"}, "structure": {"cell": {"a": 11.278}, "sites": [["Ga", "16e", 0.1251, 0.1251, 0.1251], ["Ga", "16e", 0.6227, 0.6227, 0.6227], ["As", "4a", 0, 0, 0], ["As", "24g", -0.0001, 0.25, 0.25], ["P", "4b", 0.5, 0.5, 0.5]], "relaxed_in": "r²SCAN", "starting_structure": "an ordered model of a disordered alloy, made by putting other elements into a structure from the Materials Project or the Crystallography Open Database and relaxing it with the learned potential PET-OMat"}, "ground_state": {"method": "r²SCAN", "program": "dft", "energy_above_hull_meV_per_atom": 3, "magnetic_order": "none"}, "notes_on_the_results": {"notes": ["Without the coupling, the valence edge at Γ is a threefold level. With it, the edge there is fourfold, counting spins, and a twofold level lies 304 meV lower, which is the split-off energy.", "Without the coupling, the conduction edge isn't a threefold level that lies clear of the other bands, so it gets no split-off energy.", "Spins at the valence edge: the band's two branches lie within 1 meV of each other. At Γ the level is fourfold, or nearly, so no one linear coefficient describes it.", "Spins at the conduction edge: the band's two branches lie within 1 meV of each other. Near Γ they have no splitting that is linear in k, or one with a coefficient under 0.05 eV Å."]}, "run_times": {"this_property": ["r²SCAN+SOC single point with band energies (16 atoms, 3×3×3 k-mesh, with a search for the band edges over many further k-points): 34 s on 16 vCPUs (AMD EPYC)."]}}